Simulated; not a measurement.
{"formula": "Au2SiBi", "space_group": "R-3m", "property": "Bader charges", "method": {"name": "r²SCAN, with Bader's analysis of the density", "program": "our DFT code", "known_error": "In our tests on over 100 crystals, our DFT code's and VASP's mean charges of an element differed by 0.01 e in the median, and by about 0.3 e at most, in perchlorates, where our DFT code's match a calculation with all the electrons."}, "notes": ["A Bader charge is not an oxidation state: in a salt it's usually smaller, and in an alloy it also counts how the atoms share the space.", "Our own script averages the atoms' charges, and gives any maximum of the density on a bond between two like atoms of a non-metal or metalloid to those atoms.", "Electrons between the atoms, as in an electride, count as an atom's unless the density has a maximum there.", "The values leave out spin–orbit coupling."], "values": {"mean_charges_e": {"Au": -0.71, "Si": 0.75, "Bi": 0.67}, "mean_basin_volumes_Å3": {"Au": 23.1, "Si": 13.5, "Bi": 24.8}}, "structure": {"cell": {"a": 4.011, "c": 18.177}, "sites": [["Au", "6c", 0, 0, 0.2718], ["Si", "3a", 0, 0, 0], ["Bi", "3b", 0, 0, 0.5]], "relaxed_in": "r²SCAN", "starting_structure": "a calculated one from the Alexandria database"}, "ground_state": {"method": "r²SCAN", "program": "our DFT code", "energy_above_hull_meV_per_atom": 94, "magnetic_order": "none"}, "run_times": {"this_property": ["Our DFT code, r²SCAN single point with Bader charges (4 atoms, 2,704 k-points): 61 s on 4 vCPUs (Intel Xeon)."]}}